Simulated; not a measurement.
{"formula": "WN2", "space_group": "P6_422", "property": "lattice thermal conductivity", "of": {"temperature_K": 300}, "method": {"name": "the phonons' Boltzmann equation by relaxation times, with three-phonon and isotope scattering, and wave-like tunnelling between branches, on forces from r²SCAN", "program": "The DFT code and phono3py 4.13, with our own scripts for the force constants", "known_error": "In our tests near 300 K, some in PBEsol, crystals that were too anharmonic for this method or had imaginary modes came out at 0.3 to 4 times the measured value."}, "notes": ["The values leave out spin–orbit coupling.", "The remaining notes are on the crystal's structure and ground state.", "The gap in r²SCAN is typically 20 to 30% too narrow, by our tests."], "caution": "Some of these results are doubtful; see the notes after them.", "values": {"conductivity_W_per_m_K": null}, "structure": {"cell": {"a": 5.807, "c": 6.391}, "sites": [["W", "3c", 0.5, 0, 0], ["N", "6j", 0.2112, 0.4224, 0.5]], "relaxed_in": "r²SCAN", "starting_structure": "a calculated one from the Materials Project"}, "ground_state": {"method": "r²SCAN", "program": "dft", "energy_above_hull_meV_per_atom": 173, "magnetic_order": "none"}, "notes_on_the_results": {"notes": ["The conductivity isn't settled, since the fitted force constants give imaginary phonons, among them one of 18i cm⁻¹ at A (in the Brillouin zone of P6_422), moving the atoms mostly perpendicular to c, with 79% of its kinetic energy on W and 21% on N, so the crystal may be unstable at 0 K in this method, though the error from the fit or the k-points can be as large in a soft mode.", "With the imaginary modes simply left out, phono3py gives 1.3 W/(m K) at 300 K, as a mean over directions, with principal values from 1.2 to 1.5. That is by relaxation times and tunnelling, and without four-phonon scattering. It may be far off, and counts as no value. In our test in DFT, five real crystals with modes of up to 110i cm⁻¹ came out at 0.3 to 1.9 times their measured conductivities.", "Its harmonic spectrum, by frozen waves, leaves it unsettled whether any mode is imaginary.", "The remaining notes are on the crystal's structure and ground state.", "Another structure of this formula, one from the Materials Project in space group P6_3/mmc, lies 66 meV per atom below the crystal."]}, "run_times": {"this_property": ["Drawing of randomly displaced supercells: 1 s on 4 vCPUs (Intel Xeon).", "r²SCAN single point, 70 runs: from 5 s (27 atoms, 2×2×2 k-mesh) to 76 s (36 atoms, 9 k-points) on 4 vCPUs, summing to 25 min.", "r²SCAN single point, 33 runs: from 6 s to 27 s (both of those: 45 atoms, 2×2×2 k-mesh) on 16 vCPUs, summing to 6.0 min.", "r²SCAN single point (45 atoms, 2×2×2 k-mesh): 3 s on one H100 GPU.", "r²SCAN DFPT permittivity and Born charges with their ground state (9 atoms, 135 k-points, 600-point k-mesh for the density and further k-points of its own for the field's response): 53 s on 4 vCPUs (AMD EPYC 9R45).", "phono3py, harmonic phonons, after a fit of force constants to given forces (9 atoms, 1,089 q-points): 25 s on 16 vCPUs (AMD EPYC).", "phono3py, phonon Boltzmann transport by relaxation times with three-phonon scattering, after a fit of force constants to given forces (9 atoms, 1,089 q-points): 1.7 min on 16 vCPUs (AMD EPYC).", "Together these used 3.9 vCPU-hours and 3 s of an H100."]}}